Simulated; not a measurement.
{"film": "amorphous In–Ga–Zn oxide (In:Ga:Zn = 1:3:6)", "defect": "one H in an oxygen vacancy", "method": "Plane-wave PAW DFT in VASP 6.6.1, with the potentials In_d, Ga_d_GW, Zn, O and H, at 450 eV, in a periodic amorphous cell of about 72 metal atoms, made self-consistent at the one k-point (¼, ¼, ¼). Each run begins with a rough one in PBEsol, which in a charged cell gives a BRMIX warning, as it starts from neutral atoms. Every run is a single point at a structure that r²SCAN relaxed in our DFT code, in a cell that a learned potential had quenched. A defect's structure is a minimum from a search about one site. It needn't be the lowest there, nor its charge the stable one. The cell has one defect for about 100 O, and a uniform background cancels any charge. Its O are matched to the perfect film's by the least movement, which also names any vacant site, and a distance from the defect is from the nearest of that site and its H. r²SCAN and LAK are meta-GGAs, and HSE06 is a screened hybrid. A quadrupole coupling, as NMR sees it, is C_Q = eQV_zz/h, where V_zz is the largest principal value in size of the electric field gradient at the nucleus, with the atoms at rest and no spin. η is that tensor's asymmetry, from 0 to 1, and near 1 the sign of C_Q means little. Q is 2.85783 for ²H, −25.58 for ¹⁷O, 772 for ¹¹⁵In, 107 for ⁷¹Ga and 122 for ⁶⁷Zn, in mb (Pyykkö, Mol. Phys. 116, 1328, 2018), the last good to 8%. The cores are frozen, so their polarisation is left out. The atoms described are any H, any hydroxyl's O, the nearest metal to any H on metal and, where electrons are trapped, the nearby metal or pair of metals whose spheres gain most s electrons in r²SCAN. Beside an H, those must also match the metals that hold the electrons in our DFT code. If that leaves no O or no metal, the most changed one is added, which is that within 4 Å whose 1s level the defect moves most, up or down. In, Ga and Zn count as bonded to O within 2.65, 2.35 and 2.5 Å, and to H within 2.45, 2.2 and 2.25, and H to O within 1.3.", "film's_making": "The film is modelled by 8 cubic, periodic and stoichiometric cells of 154 atoms, with no surface and no hydrogen of their own. A learned potential cooled each from a melt, at 10 K/ps from 1,900 to 700 K, at no pressure. r²SCAN relaxed the cells to zero pressure, though a cube keeps a shear stress of about 1 GPa, and aged them: it put a vacancy (neutral, and +2) or a proton at each O, or a hydride beside each metal atom, relaxed, undid that and relaxed again, and kept any form that was over 0.04 eV lower with no O–O or metal–metal bond. A wider search can still find lower ones. A sputtered or ALD film isn't made so, and its structure may differ.", "known_errors": "Against PySCF's r²SCAN with all electrons in 11 small molecules, the gradients at In, Ga and Zn were on average 10 to 12% too small with the usual potentials, and 2 to 4% with semicore ones, which free the next s and p shells. With either they were about 4% too small at O, and 3% too large at H. In four cells of amorphous InGaZnO₄, semicore potentials raised In's by 10%, Ga's by 9% and Zn's by 4%. No value here is corrected for that. In five defects' cells with the usual potentials, a cutoff of 600 eV or four k-points moved an element's in r²SCAN by under 1% on average. No larger cell was tried, and no second code has repeated a film.", "lab_check": "Against seven measured couplings of Zn, Ga and O in crystalline oxides and hydroxides, r²SCAN's median miss was 20%, which misses our bar of 15%, LAK's 20% and HSE06's 18%. r²SCAN's were 20 to 26% too small at three Ga, 43% at the one Zn, and up to 17% too large at three O. With semicore potentials, which we tried afterwards, its median miss was 18%. We found none at In or H, or in a film.", "series": "Quadrupole couplings: single H atoms in oxygen vacancies in amorphous In–Ga–Zn oxide (In:Ga:Zn = 1:3:6)", "cell": {"name": "cell 6, site 73", "atoms_with_no_defect": "In7 Ga21 Zn42 O84", "side_Å": 12.43, "film's_density_g/cm³": 5.44}, "charge": "−1", "hydrogen_is": "H on metal", "metals_about_the_vacant_site_in_the_perfect_film": "Ga2Zn2", "atoms_within_4_Å_of_the_defect_or_described_below,_by_their_numbers_in_this_cell,_xyz_in_Å": "the vacant site: 0.18 -0.52 -0.31; H 153: 0.00 0.00 0.00; Zn 58: -0.28 -0.58 1.48; Zn 42: -0.63 1.27 -1.21; O 97: -1.59 -0.13 -2.16; O 138: 1.57 -0.01 -2.47; Ga 15: -1.63 -1.90 -1.80; O 139: -1.60 2.33 0.20; O 82: 2.47 -2.27 -0.52; O 84: -2.17 0.01 1.92; O 116: 1.42 -0.60 2.53; O 114: 0.01 -2.70 -2.35; Ga 16: 3.04 -0.68 -1.43; O 142: 3.09 0.63 -0.07; O 146: 1.24 2.47 -1.62; O 112: -0.55 -2.38 2.30; Ga 26: 1.41 -3.50 -1.38; Ga 19: 2.48 2.34 -0.23; Ga 9: -2.20 1.87 1.90; Zn 49: 0.98 -1.41 -3.57; O 105: -2.54 -2.78 -0.55; Zn 50: 3.12 0.04 1.78; O 140: 1.64 3.06 1.17; Zn 62: -0.20 3.54 1.09; Zn 53: -1.99 -3.23 1.23; Zn 59: 1.42 -2.55 2.73; O 126: -1.20 2.93 -2.39; Ga 14: 1.82 1.65 -3.21; Zn 41: 4.78 -0.78 -3.04", "about_this_form": ["In r²SCAN this form's highest filled level lies over the conduction edge or within 0.3 eV of it, so in a larger cell the band may take its electrons.", "Its H is bonded as at charge +1, and metals nearby trap the two further electrons. Except in Ga-rich films with no In, such forms nearly always lie over their site's form at +1 in HSE06, even with the Fermi level at the conduction edge."], "nuclei": [{"nucleus": "²H of atom 153", "is": "an H on metal", "neighbours_(and_how_many_O_each_metal_has)": "Zn at 1.61 Å (3 O), Zn at 1.87 Å (4 O); nearest O at 2.69 and 2.83 Å", "C_Q_MHz": {"r²SCAN": 0.069, "LAK": 0.072, "HSE06": 0.072}, "η": {"r²SCAN": 0.11, "LAK": 0.11, "HSE06": 0.11}}, {"nucleus": "¹⁷O of atom 138", "is": "the most changed O within 4 Å", "neighbours_(and_how_many_O_each_metal_has)": "Ga at 1.84 Å (4 O), Zn at 1.87 Å (4 O), Ga at 1.93 Å (3 O)", "from_the_defect_Å": 2.63, "in_the_perfect_film": "Ga at 1.89 Å (4 O), Ga at 1.90 Å (4 O), Zn at 1.94 Å (4 O), Zn at 2.50 Å (4 O)", "moved_from_there_Å": 0.72, "in_the_perfect_film_in_r²SCAN": {"C_Q_MHz": -2.65, "η": 0.64}, "C_Q_MHz": {"r²SCAN": 4.13, "LAK": 3.93, "HSE06": 4.35}, "η": {"r²SCAN": 0.6, "LAK": 0.62, "HSE06": 0.6}}, {"nucleus": "⁶⁷Zn of atom 58", "is": "the nearest metal to an H on metal", "neighbours": "O at 1.99, 2.00 and 2.03 Å; H at 1.61 Å; nearest metal Zn at 2.89 Å", "from_the_defect_Å": 1.61, "in_the_perfect_film": "O at 1.96, 1.96, 1.98 and 1.99 Å; nearest metal Zn at 2.86 Å", "moved_from_there_Å": 0.16, "in_the_perfect_film_in_r²SCAN": {"C_Q_MHz": 23.3, "η": 0.42}, "C_Q_MHz": {"r²SCAN": 33.5, "LAK": 33.8, "HSE06": 33.7}, "η": {"r²SCAN": 0.46, "LAK": 0.45, "HSE06": 0.49}}, {"nucleus": "⁷¹Ga of atom 16", "is": "a metal with a share of the trapped electrons", "neighbours": "O at 1.89, 1.92 and 1.93 Å; nearest metal Zn at 2.37 Å", "from_the_defect_Å": 3.08, "in_the_perfect_film": "O at 1.82, 1.83, 1.87 and 1.90 Å; nearest metal Ga at 3.05 Å", "moved_from_there_Å": 1.25, "s_electrons_gained_in_r²SCAN": 0.14, "in_the_perfect_film_in_r²SCAN": {"C_Q_MHz": -10.8, "η": 0.92}, "C_Q_MHz": {"r²SCAN": -21.3, "LAK": -22.9, "HSE06": -23.0}, "η": {"r²SCAN": 0.38, "LAK": 0.35, "HSE06": 0.35}}, {"nucleus": "⁶⁷Zn of atom 41", "is": "a metal with a share of the trapped electrons", "neighbours": "O at 2.00, 2.04 and 2.09 Å; nearest metal Ga at 2.37 Å", "from_the_defect_Å": 5.36, "in_the_perfect_film": "O at 1.91, 1.92, 1.94 and 2.50 Å; nearest metal Zn at 2.98 Å", "moved_from_there_Å": 0.18, "s_electrons_gained_in_r²SCAN": 0.1, "in_the_perfect_film_in_r²SCAN": {"C_Q_MHz": 36.2, "η": 0.24}, "C_Q_MHz": {"r²SCAN": 30.9, "LAK": 31.6, "HSE06": 31.4}, "η": {"r²SCAN": 0.51, "LAK": 0.54, "HSE06": 0.57}}], "other_atoms_within_4_Å": {"columns": "the atom (and its neighbours), its distance from the defect in Å, C_Q in MHz in the perfect film in r²SCAN, the same here in r²SCAN, LAK and HSE06, and η here in r²SCAN", "rows": ["Zn 42 (4 O and 1 H, was 5 O) 1.87 -17.8 -14.4 -14.6 -14.8 0.90", "O 97 (GaZn2) 2.60 4.04 4.32 4.04 4.49 0.77", "Ga 15 (4 O) 2.72 -29.7 -31.7 -31.8 -33.3 0.86", "O 139 (GaZn3) 2.83 -2.20 -2.18 -2.01 -2.31 0.90", "O 82 (Ga2Zn) 2.89 5.83 5.10 4.75 5.31 0.78", "O 84 (Ga2Zn) 2.90 5.35 5.13 4.76 5.32 0.87", "O 116 (Zn4) 2.96 -1.71 -1.26 -1.30 1.27 0.94", "O 114 (Ga2Zn2) 2.99 -1.68 -2.67 -2.52 -2.84 0.33", "O 142 (Ga2Zn) 3.13 4.26 5.00 4.66 5.14 0.51", "O 146 (InGa2Zn) 3.20 -1.62 -2.26 -2.16 -2.35 0.53", "O 112 (GaZn3) 3.28 2.94 3.45 3.27 3.56 0.70", "Ga 26 (4 O) 3.40 -19.4 -20.7 -20.8 -21.8 0.32", "Ga 19 (4 O) 3.42 -16.2 -14.0 -14.0 -14.8 0.55", "Ga 9 (4 O) 3.45 18.9 18.6 18.5 19.2 0.49", "Zn 49 (4 O) 3.47 15.4 -19.3 -19.5 -20.0 0.46", "O 105 (GaZn2) 3.54 4.36 4.25 4.04 4.39 0.90", "Zn 50 (4 O) 3.59 -15.6 -14.8 -15.0 -15.4 0.66", "O 140 (GaZn2) 3.67 4.54 4.44 4.12 4.63 0.74", "Zn 62 (4 O) 3.71 30.6 29.4 29.9 29.7 0.41", "Zn 53 (4 O) 3.79 -22.3 20.3 20.6 20.8 0.93", "Zn 59 (4 O) 3.86 -25.2 -27.1 -27.3 -28.4 0.82", "O 126 (In2Zn2) 3.97 2.65 2.37 2.26 2.46 0.46", "Ga 14 (4 O) 3.98 16.4 17.0 17.0 17.8 0.35"]}, "run_times": ["r²SCAN ground state, with core levels and field gradients, in VASP, 2 runs (154 atoms): 434 to 486 s each on 16 vCPUs (AMD EPYC, Intel Xeon).", "LAK ground state, with core levels and field gradients, in VASP (154 atoms): 806 s on 16 vCPUs (Intel Xeon).", "HSE06 ground state, with core levels and field gradients, in VASP (154 atoms): 2,617 s on 16 vCPUs (AMD EPYC)."]}